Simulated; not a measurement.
{"material": "amorphous Sb₂₉Ge₂₂Te₄₉", "family": "selector and phase-change alloys", "design": {"base": "Te", "second": "Sb", "second_percent": 29, "third": "Ge", "third_percent": 22, "fourth": null, "fourth_percent": 0}, "nominal_atomic_percent": {"Ge": 22.0, "Sb": 29.0, "Te": 49.0}, "method": "One cell of this glass, which learned potentials quenched from the melt and DFT then relaxed. One cell's values scatter about the glass's. The melts were cooled under a load, which was chosen to bring six trial glasses near their measured densities. So fast a quench leaves more disorder than a real glass has, and the composition may really crystallise or unmix. VASP then calculated the cells in r²SCAN+rVV10 at one k-point, without spin. A cell counts as relaxed if no force is over 0.15 eV/Å. A learned potential proposes how the ions follow a strain or a field, and directions in which it slides are pinned. That can leave one cell's modulus a fifth too high. The moduli are Voigt's averages, an upper bound. Neighbours are counted within 0.4 Å of the sum of their covalent radii but not across four-membered rings, and their means are over the atoms. The mean bond length averages each kind of bond's median. The formation energy is from the elements' crystals and molecules, whose runs had their own cutoff and k-meshes, with no correction. The electrons' responses are plain r²SCAN's. The spectrum is of independent electrons on a finer mesh, with the empty bands raised by HSE06's shift. Tauc's line is fitted where α is 100,000 to 400,000 per cm. The index is at 1550 nm, from that spectrum alone. The index leaves out the defects' absorption, below the Tauc gap or under 0.25 eV in r²SCAN. A nearly gapless cell's index can be a fifth from the others'.", "check_against_measurements": {"summary": "Against measurements on chalcogenide films and glasses, this method's mean error, and its root-mean-square error in a change, were: density 3% low and 4% (32 cases, and 1 with no value); Young's modulus 14% low and 20% (32 cases); index 7% high and 11% (18 cases); dielectric constant κ 4% high and 24% (8 cases, and 2 with no value); Tauc gap 22% low and 29% (27 cases). Over amorphous materials of all sorts, they were 1% high and 2% for 50 bond lengths, and 1% high and 13% for 53 coordination numbers. Between like materials the Tauc gap did no better than predicting no change. There were too few cases to judge dielectric constant κ. No formation energy or thermal conductivity was compared.", "properties": {"density": {"bar": "met", "least_change_taken_as_resolved": "10%"}, "Young's modulus": {"bar": "missed, with an error in a change of 20%, against a bar of 13% and 44% for predicting no change", "least_change_taken_as_resolved": "22%"}, "refractive index": {"bar": "missed, with an error in a change of 11%, against a bar of 3.5% and 22% for predicting no change", "least_change_taken_as_resolved": "13%"}, "mean bond length": {"bar": "missed, with an error in a change of 2.7% among films, against a bar of 2% and 22% for predicting no change", "least_change_taken_as_resolved": "4%"}, "mean coordination number": {"bar": "missed, with an error in a change of 13% (15% among films), against a bar of 10% and 69% for predicting no change", "least_change_taken_as_resolved": "17%"}}, "failed": {"Tauc gap, between like materials": "an error in a change of 29%, against a bar of 9% and 24% for predicting no change"}}, "atoms_in_the_cell": {"Ge": 22, "Sb": 30, "Te": 50}, "density_g_per_cm3": 5.705, "youngs_modulus_gpa": 26.252, "mean_coordination": 2.843, "mean_bond_length_angstrom": 2.797, "formation_energy_ev_per_atom": 0.047, "bulk_modulus_gpa": 18.644, "shear_modulus_gpa": 10.374, "failures": [], "structure_from_the_learned_potential": {"cubic_cell_side_angstrom": 14.853, "positions_angstrom": {"Ge": [[5.623, 6.023, 0.316], [13.793, 4.648, 2.222], [10.504, 1.85, 10.188], [11.137, 12.592, 11.963], [14.53, 7.763, 14.39], [14.153, 3.14, 7.713], [5.747, 0.205, 4.618], [12.027, 7.921, 14.657], [6.182, 3.497, 14.8], [9.167, 4.742, 12.793], [5.249, 2.766, 2.087], [5.321, 4.56, 3.909], [3.275, 0.737, 7.558], [7.136, 8.232, 11.552], [5.638, 6.281, 11.192], [0.39, 8.411, 12.095], [11.121, 7.576, 3.685], [12.652, 4.829, 8.818], [14.752, 9.998, 4.986], [3.269, 1.264, 2.012], [10.143, 2.639, 5.871], [5.911, 3.355, 7.582]], "Sb": [[4.272, 9.983, 6.247], [9.918, 9.714, 14.778], [6.902, 7.99, 3.883], [2.718, 3.392, 13.339], [14.029, 12.167, 14.42], [1.625, 12.807, 6.23], [2.078, 12.384, 13.272], [14.844, 12.434, 9.883], [9.221, 13.84, 4.046], [5.95, 13.723, 14.288], [4.064, 11.737, 0.364], [2.812, 7.884, 2.894], [13.518, 8.719, 2.991], [9.955, 6.138, 5.741], [13.399, 4.872, 11.465], [9.746, 14.015, 0.834], [14.538, 1.116, 0.508], [5.287, 2.151, 12.698], [10.914, 8.868, 9.585], [1.922, 10.874, 8.364], [8.163, 0.595, 10.192], [7.109, 13.313, 6.148], [5.933, 12.347, 11.722], [10.836, 13.217, 9.323], [7.892, 11.684, 8.957], [12.811, 11.314, 8.226], [7.799, 7.772, 7.14], [2.509, 4.608, 9.739], [13.495, 0.931, 4.177], [5.071, 9.923, 13.121]], "Te": [[4.387, 13.24, 7.687], [4.323, 7.195, 5.392], [9.388, 14.398, 12.841], [7.696, 1.28, 3.236], [1.489, 4.543, 7.12], [9.38, 9.372, 2.788], [8.815, 6.884, 9.728], [10.246, 3.773, 8.41], [11.978, 1.626, 1.901], [3.773, 6.302, 13.045], [11.443, 2.863, 12.394], [4.609, 6.529, 8.829], [9.211, 10.625, 11.412], [8.012, 7.225, 13.917], [0.481, 6.892, 10.013], [3.48, 4.984, 1.922], [2.241, 10.619, 3.905], [7.645, 12.03, 0.918], [7.644, 5.455, 2.873], [1.174, 9.445, 0.777], [12.161, 7.035, 7.364], [8.696, 3.074, 0.028], [3.448, 13.569, 11.116], [2.574, 9.921, 11.727], [0.863, 2.535, 11.315], [0.244, 13.538, 1.868], [2.71, 0.547, 14.394], [11.328, 5.965, 1.527], [5.801, 9.749, 8.874], [0.703, 0.309, 7.606], [11.48, 7.037, 12.21], [0.103, 5.226, 14.663], [1.085, 2.433, 3.029], [9.551, 10.034, 7.119], [13.556, 10.378, 11.502], [4.258, 2.226, 5.599], [13.486, 14.49, 12.996], [6.132, 11.12, 4.467], [13.562, 12.278, 5.554], [12.906, 3.475, 5.348], [0.441, 8.762, 7.202], [3.926, 13.888, 3.155], [6.943, 3.905, 11.09], [4.339, 2.165, 9.444], [7.766, 1.308, 7.436], [0.095, 6.535, 3.929], [11.6, 11.875, 1.191], [11.038, 0.031, 5.933], [12.584, 0.561, 9.298], [5.373, 8.75, 1.605]]}}, "structure_relaxed_by_dft": {"cubic_cell_side_angstrom": 15.015, "positions_angstrom": {"Ge": [[5.65, 6.085, 0.378], [14.132, 4.621, 2.122], [10.556, 1.961, 10.093], [11.28, 12.661, 11.688], [14.827, 7.825, 14.429], [14.24, 3.212, 7.96], [5.792, 0.226, 4.72], [12.307, 8.001, 14.759], [6.247, 3.557, 14.967], [9.189, 4.66, 12.916], [5.531, 2.688, 2.109], [5.522, 4.478, 3.902], [3.224, 0.766, 7.654], [7.313, 8.336, 11.913], [5.811, 6.307, 11.567], [0.468, 8.629, 12.148], [11.344, 7.464, 3.575], [12.694, 5.076, 8.769], [14.862, 10.005, 5.182], [3.37, 1.399, 2.15], [10.483, 3.353, 5.666], [6.005, 3.347, 7.598]], "Sb": [[4.179, 10.116, 6.138], [10.037, 9.719, 14.929], [7.06, 8.103, 3.856], [2.734, 3.193, 13.45], [14.198, 12.422, 14.766], [1.515, 13.005, 6.252], [2.024, 12.415, 13.164], [14.876, 12.57, 9.99], [9.25, 13.895, 4.03], [5.896, 13.876, 14.727], [3.894, 11.859, 0.312], [2.903, 7.92, 2.85], [13.738, 8.696, 3.095], [9.983, 6.202, 5.556], [13.418, 5.126, 11.444], [9.821, 14.084, 0.629], [14.749, 1.182, 0.684], [5.396, 2.06, 12.932], [10.907, 8.991, 9.383], [1.845, 11.063, 8.443], [8.229, 0.675, 10.211], [7.2, 13.492, 6.215], [6.06, 12.706, 12.05], [10.794, 13.487, 9.11], [7.95, 11.786, 9.204], [12.805, 11.487, 8.331], [7.092, 7.748, 7.878], [2.545, 4.346, 9.964], [13.433, 0.764, 4.375], [5.247, 10.202, 13.333]], "Te": [[4.272, 13.402, 7.57], [4.526, 7.335, 5.424], [9.564, 14.378, 12.799], [7.718, 1.3, 3.3], [1.519, 4.5, 7.354], [9.673, 9.419, 2.759], [8.876, 6.966, 10.004], [10.286, 3.98, 8.348], [12.157, 1.512, 1.983], [3.853, 6.321, 13.298], [11.403, 3.008, 12.324], [4.676, 6.61, 9.19], [9.392, 10.678, 11.498], [8.27, 7.404, 14.247], [0.631, 6.902, 10.233], [3.595, 5.155, 2.033], [2.153, 10.805, 4.087], [7.789, 12.017, 0.813], [7.783, 5.546, 2.845], [1.258, 9.48, 0.804], [12.16, 7.245, 7.206], [8.783, 3.037, 0.006], [3.553, 13.797, 11.294], [2.795, 9.988, 11.781], [0.978, 2.335, 11.314], [0.369, 13.761, 1.999], [2.835, 0.562, 14.696], [11.652, 5.96, 1.375], [5.798, 9.904, 9.158], [0.647, 0.366, 7.762], [11.579, 7.116, 12.324], [0.243, 5.283, 14.725], [1.179, 2.413, 3.246], [9.385, 10.15, 7.239], [13.684, 10.596, 11.762], [4.269, 2.228, 5.686], [13.699, 14.75, 13.338], [6.154, 11.345, 4.497], [13.551, 12.291, 5.677], [13.233, 3.477, 5.441], [0.392, 8.821, 7.44], [4.047, 14.074, 3.166], [6.953, 3.827, 11.213], [4.519, 2.097, 9.518], [7.91, 1.379, 7.477], [0.212, 6.473, 3.873], [11.738, 12.087, 1.241], [10.986, 0.122, 5.82], [12.652, 0.578, 9.352], [5.432, 8.873, 1.633]]}}, "run_times": ["melt and quench on a learned NEP in LAMMPS, and an anneal on PET-MAD-S 1.6, 6 runs (98 to 102 atoms): 733 to 1,101 s each on 4 vCPUs (Intel Xeon).", "r²SCAN+rVV10 relaxation in VASP, 6 runs (98 to 102 atoms): 501 to 2,069 s each on 16 vCPUs (AMD EPYC, Intel Xeon).", "r²SCAN response to a field in VASP, with no result, 3 runs: 99 to 137 s each on 16 vCPUs (AMD EPYC).", "r²SCAN+rVV10 elastic constants in VASP, 6 runs (98 to 102 atoms): 835 to 1,507 s each on 16 vCPUs (AMD EPYC, Intel Xeon).", "HSE06 levels in VASP, 4 runs (98 to 102 atoms): 181 to 220 s each on 16 vCPUs (AMD EPYC, Intel Xeon).", "r²SCAN optical spectrum in VASP, 4 runs (98 to 102 atoms): 482 to 658 s each on 16 vCPUs (AMD EPYC).", "r²SCAN response to a field in VASP (102 atoms): 1,546 s on 16 vCPUs (Intel Xeon).", "r²SCAN+rVV10 force constants in VASP (102 atoms): 703 s on 16 vCPUs (AMD EPYC)."]}